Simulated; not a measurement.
{"formula": "Rb2U2HfTe6", "space_group": "C2/m", "property": "electric field gradients and quadrupole couplings", "method": {"name": "r²SCAN+rVV10", "program": "dft", "known_error": "In our tests on 74 crystals, none a known magnet or with a U, 83 quadrupole couplings lay typically 10% from the measured ones, but small ones can be far off, and in four salts with nearly degenerate d orbitals Fe's Mössbauer splittings were mostly 1.6 to 3 times too large."}, "notes": ["The gradients are for atoms at rest. Vzz is the tensor's principal value of largest size. A coupling is the size of eQVzz/h, for the isotope's tabulated quadrupole moment Q (Stone, IAEA, INDC(NDS)-0833, 2021). A site's number counts its element's sites in the structure's order.", "Spin–orbit coupling is left out, which can move the gradients at and beside U, Hf and Te. In our tests it moved some heavy elements' by next to nothing, and Bi's in Bi₂Se₃ by over half.", "The gradients are those of the magnetic state, whose order, uneven filling of the orbitals or slight distortion can give a site a gradient or an asymmetry that the structure's symmetry forbids. Where it makes a site's atoms differ, the largest is given. An NQR line leaves out the hyperfine field of that order, which would split it.", "The remaining notes are on the crystal's structure and ground state.", "A partly filled 5f shell has several states in r²SCAN, and a calculation can end in one that is up to 0.1 eV per atom above the lowest, with another gap and another ranking of the magnetic orders. In our tests, r²SCAN's volumes for metals with moments on uranium ran from 4% too small to 7% too large.", "DFT can miss strong correlation in the 5f bands of uranium, so the real states at the Fermi level may be quite different.", "r²SCAN+rVV10 can give a metal moments that are too large, or that the real one lacks, and can choose the wrong order."], "caution": "Some of these results are doubtful; see the notes after them.", "values": {"sites": {"Rb": {"Vzz_1e21_V_per_m2": -3.12, "asymmetry": 0.29, "Vzz_axis": "at 46° to its shortest bond (to Te)", "isotope": "87Rb", "quadrupole_coupling_size_MHz": 10.1, "highest_NQR_line_MHz": 5.1}, "U": {"Vzz_1e21_V_per_m2": null}, "Hf": {"Vzz_1e21_V_per_m2": -4.9, "asymmetry": 0.32, "isotope": "177Hf", "quadrupole_coupling_size_MHz": 399, "highest_NQR_line_MHz": 84.6}, "Te1": {"Vzz_1e21_V_per_m2": 8.44, "asymmetry": 0.04}, "Te2": {"Vzz_1e21_V_per_m2": 8.36, "asymmetry": 0.09}}}, "structure": {"cell": {"a": 7.626, "b": 13.116, "c": 9.021, "beta": 107.32}, "sites": [["Rb", "4g", 0, 0.1738, 0], ["U", "4h", 0, 0.3322, 0.5], ["Hf", "2c", 0, 0, 0.5], ["Te", "4i", 0.2415, 0, 0.3006], ["Te", "8j", 0.2286, 0.1539, 0.702]], "relaxed_in": "r²SCAN+rVV10", "starting_structure": "a calculated one from the Alexandria database"}, "ground_state": {"method": "r²SCAN+rVV10", "program": "dft", "energy_above_hull_meV_per_atom": 30, "magnetic_order": "ferromagnetic", "kind_of_order_is_decided_in_this_method": false}, "notes_on_the_results": {"notes": ["In 10²¹ V/m², Vzz comes out as +2.1 (asymmetry 0.32) at U. That isn't given as a value, since the f shell may be partly filled, and this calculation can't be relied on for which of its orbitals are filled.", "At Hf, Te1 and Te2, a coarser mesh of k-points may change the gradient by up to a quarter, or by 0.04 × 10²¹ V/m² where it is small.", "The remaining notes are on the crystal's structure and ground state.", "The ground state's moments on uranium are the spins alone, without the orbital moments that spin–orbit coupling brings. The real moments on uranium, and their order, may be quite different, and in many such metals they vanish.", "The magnetic order is undecided, since an order that lay near or below parallel spins in rougher runs has no final run on this structure.", "The ground state's bands, in r²SCAN+rVV10, touch or overlap only slightly, and that functional can close a real gap.", "Spin–orbit coupling takes the ground state's density of states at the Fermi level from 0.05 to 0.13 per eV per atom."]}, "run_times": {"this_property": ["r²SCAN+rVV10 single point with electric field gradients, 2 runs (22 atoms, spin-polarised): 20 min (240 k-points) and 33 min (120 k-points) on 32 vCPUs.", "r²SCAN+rVV10 single point with electric field gradients, with its SCF unconverged (22 atoms, 120 k-points, spin-polarised): 21 min on 16 vCPUs (AMD EPYC).", "Together these used 34 vCPU-hours."]}}